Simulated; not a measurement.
{"formula": "CuAlTe2", "space_group": "I-42d", "property": "second-order optical susceptibility", "method": {"name": "r²SCAN perturbation theory to third order, for the electrons at low frequency with the ions held, on the structure from r²SCAN+rVV10", "program": "The DFT code, with our own scripts for the figures over directions", "known_error": "In our tests on 17 crystals with gaps over 1.5 eV in r²SCAN, a main entry was typically 15% from the one measured with infrared light and at worst 3 times it, in NaNO₂, and small entries were far rougher."}, "notes": ["The response has local fields but no excitons, and keeps r²SCAN's own gap, which is about 1.7 eV on its k-mesh, though a mesh can miss the band edges.", "d is half of χ⁽²⁾, in Voigt's notation with x, y and z along a, b and c. Symmetry, and Kleinman's at low frequency, gives the entries that aren't listed, and all change sign in the inverted crystal.", "A powder's d is Kurtz and Perry's root mean square over orientations, which ignores phase matching. The largest d is a size, without its sign.", "Miller's ratio is the powder's d over the cube of the mean linear susceptibility.", "A direction in square brackets is a lattice vector's.", "The values leave out spin–orbit coupling.", "The remaining notes are on the crystal's structure and ground state.", "r²SCAN+rVV10 puts Cu's and Ag's filled d levels too high, so such a compound's gap is typically 0.6 to 1.1 eV too narrow, and can close.", "With spin–orbit coupling a gap in r²SCAN+rVV10 is usually too narrow, so it needn't be nearer the real one than the gap without."], "caution": "Some of these results are doubtful; see the notes after them.", "values": {"powder_d_pm_per_V": 29.4, "largest_d_with_pump_and_harmonic_polarised_alike_pm_per_V": 40.1, "light_polarised_for_that_d": "along [221]", "d_pm_per_V": {"d14": 34.8}, "refractive_indices_for_light_polarised": {"across c": 2.937, "along c": 2.924}, "miller_ratio_pm_per_V": 0.067}, "measured": ["Measured: refractive index 3.3 (chalcopyrite)."], "structure": {"cell": {"a": 6.015, "c": 11.953}, "sites": [["Cu", "4a", 0, 0, 0], ["Al", "4b", 0, 0, 0.5], ["Te", "8d", 0.2408, 0.25, 0.125]], "relaxed_in": "r²SCAN+rVV10", "starting_structure": "a calculated one from the Materials Project"}, "ground_state": {"method": "r²SCAN+rVV10", "program": "dft", "energy_above_hull_meV_per_atom": 0, "magnetic_order": "none"}, "notes_on_the_results": {"notes": ["The k-points, the basis and the real-space grids leave an error of up to about 30% of the largest entry of χ⁽²⁾. That is the program's own bound, whose part from the k-points was 2 to 25 times the true error in our tests. Where copper's 3d shell is filled, it lies too high in r²SCAN, which tends to make the gap far too narrow, so the electrons' response may be several times too large."]}, "run_times": {"this_property": ["r²SCAN DFPT Raman tensors and χ⁽²⁾ with their ground state, 2 runs (8 atoms): 14 min (4×4×4 k-mesh, 288-point k-mesh for the field's response in a reduced basis) and 16 min (5×5×5 k-mesh, 6×6×6 k-mesh for the field's response in a reduced basis) on 16 vCPUs (AMD EPYC)."]}}